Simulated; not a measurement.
{"formula": "La2Zn2N3", "space_group": "C2/m", "property": "orbital make-up of the electronic states", "method": {"name": "r²SCAN, with Löwdin's projections of the states", "program": "our DFT code", "known_error": "In our tests on 61 crystals, our DFT code and VASP agreed within 0.05 eV on a centre and 1 point on a share nine times in ten, but another choice of orbitals often changes a share by 10 to 60% of itself, and typically moves a centre by 0.1 eV, or by 0.3 for an early metal's d and 0.7 for a metal's p."}, "notes": ["Our DFT code projects the states on free atoms' orbitals, made orthogonal by Löwdin's method, and our own script averages over energy, so counts and shares are approximate.", "A shell's centre is the mean energy of the middle 80% of its filled states, over all its element's atoms, and its marks are the means around their 10% and 90% points. Its count includes its share of the bonds, so a formally empty shell has one too.", "What a shell has below the lowest energy that is counted, as in the 2s bands of N, O and F, is left out, so its count can be short.", "In our tests against measurement (in arXiv:1505.05245 and arXiv:2007.11150), r²SCAN put the d states of Zn and Cd 1.6 to 3.2 eV too high.", "Energies are from the Fermi level, and states are counted down to −12 eV, or −17 for Zn 3d. A shell may have gaps between its marks, so its centre is a mean and needn't be a level. Weight in a distant band can pull a mark far out, and the centre too.", "Densities of states are of both spins, and are converged to about 5%, except beside narrow peaks and in dips. Those at the Fermi level are averaged over about 0.1 eV, so beside a steep edge they take in its tail.", "The rest of the states lies in shells that aren't named, such as most elements' outer s, or in no orbital, as between the atoms. Most metals' empty p shells aren't projected on, so their neighbours' counts and shares take in part of that weight.", "The d shell of La is wide enough to take in part of the neighbours' states, so its weight in the filled states and at the Fermi level can be too high.", "The f shell of La is empty in the free atom, so its count is mixed in from other states, and its weight in the filled states and at the Fermi level depends much on the projection."], "values": {"filled_shells": {"La 5d": {"electrons_per_atom": 1.6, "centre_eV": -2.81, "lower_mark_eV": -5.6, "upper_mark_eV": -1.1}, "La 4f": {"electrons_per_atom": 0.2, "centre_eV": -1.84, "lower_mark_eV": -4.3, "upper_mark_eV": -0.6}, "Zn 3d": {"electrons_per_atom": 9.9, "centre_eV": -6.97, "lower_mark_eV": -7.4, "upper_mark_eV": -6.3}, "N 2p": {"electrons_per_atom": 4.2, "centre_eV": -2.47, "lower_mark_eV": -5.3, "upper_mark_eV": -1.1}}, "states_at_the_fermi_level_per_eV_per_atom": 0.15, "mean_states_per_eV_per_atom_in_ranges_from_the_fermi_level": {"−1.5 to 0 eV": 0.37, "−0.3 to 0 eV": 0.2, "0 to 0.3 eV": 0.14, "0 to 1.5 eV": 0.11}, "shares_at_the_fermi_level_percent": {"N 2p": 35, "La 5d": 23, "La 4f": 7, "Zn 3d": 2, "the rest": 33}, "states_at_the_fermi_level_per_eV_per_atom_of_its_element": {"La 5d": 0.12, "La 4f": 0.036, "Zn 3d": 0.01, "N 2p": 0.12}}, "structure": {"cell": {"a": 11.689, "b": 3.525, "c": 5.268, "beta": 100.49}, "sites": [["La", "4i", 0.3487, 0, 0.7854], ["Zn", "4i", 0.0839, 0, 0.7035], ["N", "2a", 0, 0, 0], ["N", "4i", 0.3141, 0, 0.2758]], "relaxed_in": "r²SCAN", "starting_structure": "a calculated one from the Alexandria database"}, "ground_state": {"method": "r²SCAN", "program": "our DFT code", "energy_above_hull_meV_per_atom": 0, "magnetic_order": "none"}, "notes_on_the_results": {"notes": ["Within 1.5 eV of the Fermi level the density of states, per eV and atom and averaged over about 0.1 eV, is highest (0.78) at the lower end of that range. Within 1.5 eV of the Fermi level it is lowest (0.012) at +1.10 eV."]}, "run_times": {"this_property": ["Our DFT code, r²SCAN single point with density of states (7 atoms, 847 k-points, 4,693-point k-mesh for the density of states): 27 s on 16 vCPUs (AMD EPYC)."]}}